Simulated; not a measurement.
{"formula": "TiFeGe2", "space_group": "Pbam", "property": "magnetic moments under pressure", "method": {"name": "r²SCAN, from cells of slightly less and more volume with the shape and atoms relaxed, at 0 K", "program": "dft", "known_error": "In our tests of r²SCAN on three strongly magnetic metals, the net moment's fall with pressure was within 12% of the measured one in two of them, but three times too small in YFe₂, and in 29 crystals whose d ln m/d ln V was 1 or more, another meta-GGA found no magnetic order in half, and typically differed by a factor of two in the rest."}, "notes": ["The remaining notes are on the crystal's structure and ground state.", "r²SCAN puts the magnetic metals Cr, Fe and Co too low in energy beside many of their compounds, so one that has been made can seem unstable, most of all where that element is among its competing phases.", "r²SCAN can give a metal moments that are too large, or that the real one lacks, and can choose the wrong order."], "structure": {"cell": {"a": 8.986, "b": 9.809, "c": 7.842}, "sites": [["Ti", "4g", 0.1689, 0.1827, 0], ["Ti", "8i", 0.1696, 0.4546, 0.2414], ["Fe", "4e", 0, 0, 0.2447], ["Fe", "8i", 0.083, 0.7536, 0.2468], ["Ge", "4g", 0.0388, 0.6197, 0], ["Ge", "4g", 0.1375, 0.9036, 0], ["Ge", "4h", 0.0365, 0.6219, 0.5], ["Ge", "4h", 0.1367, 0.9102, 0.5], ["Ge", "8i", 0.1715, 0.1839, 0.3385]], "relaxed_in": "r²SCAN", "starting_structure": "a calculated one from the Materials Project"}, "values": {"log_moment_slope_with_log_volume": 1.57, "hydrostatic_bulk_modulus_GPa": 132}, "ground_state": {"method": "r²SCAN", "program": "dft", "energy_above_hull_meV_per_atom": 31, "magnetic_order": "antiferromagnetic"}, "notes_on_the_results": {"notes": ["With 2% less and more volume (steps of 0.02 in ln V), and the shape and atoms relaxed, in the same magnetic order, the pressure changes by +2.75 and −2.53 GPa, which is a bulk modulus of 132 GPa. Each 1% of volume changes a by 0.41%, b by 0.34% and c by 0.26%.", "The integral of the spin density's size, which is 0.74 μB per atom, changes by −3.29% when squeezed and by +3.00% when stretched, so d ln m/d ln V is 1.57."]}, "run_times": {"this_property": ["r²SCAN relaxation in a fixed cell, 6 runs (48 atoms, 150 k-points, spin-polarised): from 4.1 min (4 steps) to 18 min (5 steps) on 16 vCPUs, summing to 52 min."]}}